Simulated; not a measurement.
{"series": "CHCHC(CHC)CHC* + O* → CCHC(CHC)CHC* + OH*, on the clean faces of conductors", "what_changes": "the face", "about": "These values are gathered from the members' own records, and the series may have further members that aren't given here. A pair of members is compared in the methods that have both. The methods disagree on it if two put it in opposite orders, each by more than any stated margin, and it's otherwise too close to tell if one is within that margin. Signs are counted likewise. A percentage is null where the mean size is within the margin. Agreement between methods doesn't show that they're right.", "quantities": [{"quantity": "the reaction's energy, in eV", "methods_and_checks": ["Plane-wave PAW DFT. rev-vdW-DF2 made the structures and vibrations, from starts that learned potentials proposed, and r²SCAN+rVV10, optB88-vdW and RPBE are single points on those structures. optB88-vdW is close kin to rev-vdW-DF2, so their agreement shows little, and RPBE has no dispersion, so it binds large fragments too weakly. A star marks what is adsorbed. Each fragment is alone in its cell on a clean face, where a film that grows is crowded and rough. Energies are electronic, with no zero-point energy unless they say so. Against 9 binding energies of H, O and small molecules on Ru, Rh and Ir, derived from measurements, the mean absolute error was 0.33 eV (29% of the mean size) in rev-vdW-DF2, 0.49 (43%) in r²SCAN+rVV10, 0.33 (29%) in optB88-vdW and 0.29 (25%) in RPBE. In rev-vdW-DF2, all of them were too strong. RPBE's error is mostly that of NH₃ and two alkanes, which it binds too weakly or not at all. In rev-vdW-DF2, 7 differences between them of over 0.2 eV (0.61 on average) were 25% off, and 100% had the right sign. So rev-vdW-DF2 missed our pass mark (0.2 eV and 25%, with differences under 50% off and 85% right in sign). Trends between faces are barely tested. No measured case had a halogen, a precursor or a large ligand, or was on Mo or a compound."], "members": [{"member": "Co(0001)", "note": "CHCHC(CHC)CHC* changes the cell's moment by -5.2 μB in rev-vdW-DF2, but by -2.0 in r²SCAN+rVV10, so their magnetic states may differ. CCHC(CHC)CHC* changes the cell's moment by -6.0 μB in rev-vdW-DF2, but by -2.5 in r²SCAN+rVV10, so their magnetic states may differ.", "rev-vdW-DF2": 0.33, "r²SCAN+rVV10": 0.32, "optB88-vdW": 0.34, "RPBE": 0.33}, {"member": "Ni(111)", "rev-vdW-DF2": 0.22, "r²SCAN+rVV10": 0.15, "optB88-vdW": 0.2, "RPBE": 0.24}], "agreement": {"margin": 0.05, "all methods but RPBE": {"on_each_member's_sign": {"agree": 2, "disagree": 0}, "on_each_pair's_order": {"agree": 1, "disagree": 0}}, "all methods": {"on_each_member's_sign": {"agree": 2, "disagree": 0}, "on_each_pair's_order": {"agree": 1, "disagree": 0}}, "r²SCAN+rVV10 against rev-vdW-DF2": {"on_each_member's_sign": {"agree": 2, "disagree": 0}, "on_each_pair's_order": {"agree": 1, "disagree": 0}, "mean_difference": -0.04, "mean_absolute_difference_as_percent_of_the_mean_size": 14.5, "mean_absolute_difference_in_changes_between_members_as_percent_of_their_mean_size": 54.5}, "optB88-vdW against rev-vdW-DF2": {"on_each_member's_sign": {"agree": 2, "disagree": 0}, "on_each_pair's_order": {"agree": 1, "disagree": 0}, "mean_difference": -0.005, "mean_absolute_difference_as_percent_of_the_mean_size": 5.5, "mean_absolute_difference_in_changes_between_members_as_percent_of_their_mean_size": 27.3}, "RPBE against rev-vdW-DF2": {"on_each_member's_sign": {"agree": 2, "disagree": 0}, "on_each_pair's_order": {"agree": 1, "disagree": 0}, "mean_difference": 0.01, "mean_absolute_difference_as_percent_of_the_mean_size": 3.6, "mean_absolute_difference_in_changes_between_members_as_percent_of_their_mean_size": 18.2}}}, {"quantity": "the barrier, as the rise from the reactants to the highest of them, the top and the products, in eV", "methods_and_checks": ["Plane-wave PAW DFT. rev-vdW-DF2 made the structures and vibrations, from starts that learned potentials proposed, and r²SCAN+rVV10, optB88-vdW and RPBE are single points on those structures. optB88-vdW is close kin to rev-vdW-DF2, so their agreement shows little, and RPBE has no dispersion, so it binds large fragments too weakly. A star marks what is adsorbed. Each fragment is alone in its cell on a clean face, where a film that grows is crowded and rough. Energies are electronic, with no zero-point energy unless they say so. Against 15 barriers of small molecules on Ru, Rh, Ir and NiAl, derived from measurements (three are those of functionals that match molecular beams, one of them RPBE), the mean absolute error was 0.41 eV (46% of the mean size) in rev-vdW-DF2, 0.50 (55%) in r²SCAN+rVV10, 0.35 (39%) in optB88-vdW and 0.16 (18%) in RPBE. On average rev-vdW-DF2 put the 7 from the gas 0.56 eV (77%) too low, the 5 splittings on the surface 0.29 eV (31%) too low and the 3 recombinations 0.28 eV (22%) too high. In rev-vdW-DF2, 29 differences between them of over 0.2 eV (0.87 on average) were 58% off, and 86% had the right sign. So rev-vdW-DF2 missed our pass mark (0.2 eV and 25%, with differences under 50% off and 85% right in sign). RPBE met it. Trends between faces are barely tested. No measured case had a halogen, a precursor or a large ligand, or was on Mo or a silicide."], "members": [{"member": "Co(0001)", "note": "CHCHC(CHC)CHC* changes the cell's moment by -5.2 μB in rev-vdW-DF2, but by -2.0 in r²SCAN+rVV10, so their magnetic states may differ. CCHC(CHC)CHC* changes the cell's moment by -6.0 μB in rev-vdW-DF2, but by -2.5 in r²SCAN+rVV10, so their magnetic states may differ. The top changes the cell's moment by -4.8 μB in rev-vdW-DF2, but by -1.5 in r²SCAN+rVV10, so their magnetic states may differ.", "rev-vdW-DF2": 1.26, "r²SCAN+rVV10": 1.22, "optB88-vdW": 1.32, "RPBE": 1.28}, {"member": "Ni(111)", "rev-vdW-DF2": 1.33, "r²SCAN+rVV10": 1.26, "optB88-vdW": 1.36, "RPBE": 1.39}], "agreement": {"margin": 0.05, "all methods but RPBE": {"on_each_member's_sign": {"agree": 2, "disagree": 0}, "on_each_pair's_order": {"agree": 0, "disagree": 0, "too_close_to_tell": 1}}, "all methods": {"on_each_member's_sign": {"agree": 2, "disagree": 0}, "on_each_pair's_order": {"agree": 0, "disagree": 0, "too_close_to_tell": 1}}, "r²SCAN+rVV10 against rev-vdW-DF2": {"on_each_member's_sign": {"agree": 2, "disagree": 0}, "on_each_pair's_order": {"agree": 0, "disagree": 0, "too_close_to_tell": 1}, "mean_difference": -0.055, "mean_absolute_difference_as_percent_of_the_mean_size": 4.2, "mean_absolute_difference_in_changes_between_members_as_percent_of_their_mean_size": 42.9}, "optB88-vdW against rev-vdW-DF2": {"on_each_member's_sign": {"agree": 2, "disagree": 0}, "on_each_pair's_order": {"agree": 0, "disagree": 0, "too_close_to_tell": 1}, "mean_difference": 0.045, "mean_absolute_difference_as_percent_of_the_mean_size": 3.5, "mean_absolute_difference_in_changes_between_members_as_percent_of_their_mean_size": 42.9}, "RPBE against rev-vdW-DF2": {"on_each_member's_sign": {"agree": 2, "disagree": 0}, "on_each_pair's_order": {"agree": 1, "disagree": 0}, "mean_difference": 0.04, "mean_absolute_difference_as_percent_of_the_mean_size": 3.1, "mean_absolute_difference_in_changes_between_members_as_percent_of_their_mean_size": 57.1}}}]}